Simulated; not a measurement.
{"formula": "HfSnF6", "space_group": "P2/c", "property": "spin–orbit splittings at the band edges", "method": {"name": "r²SCAN with spin–orbit coupling", "program": "dft", "known_error": "In our tests on 11 semiconductors with no atom heavier than tellurium, r²SCAN's split-off energies were typically 5% under the measured ones (in Carrier and Wei, arXiv:cond-mat/0403409), while its gaps are usually too narrow, and its spin splittings have had only one test against measurement (Sakano et al., arXiv:1205.3005)."}, "notes": ["The bands, and so the gap, were made self-consistent with spin–orbit coupling, with no atom moved.", "The crystal has an inversion, which with time reversal keeps every level twofold, so no band's spins are split.", "Coordinates of k are in the reciprocal axes of the conventional cell.", "The remaining notes are on the crystal's structure and ground state.", "The gap of a halide in r²SCAN+rVV10 is typically 25 to 35% too narrow, by our tests."], "caution": "The crystal's structure or ground state is in some doubt; see the notes after the results.", "structure": {"cell": {"a": 6.585, "b": 5.128, "c": 7.276, "beta": 119.88}, "sites": [["Hf", "2e", 0, 0.0206, 0.25], ["Sn", "2f", 0.5, 0.5297, 0.25], ["F", "4g", 0.1072, 0.1939, 0.0266], ["F", "4g", 0.2343, 0.3066, 0.4151], ["F", "4g", 0.3067, 0.1682, 0.81]], "relaxed_in": "r²SCAN+rVV10", "starting_structure": "a guess, made by putting other elements into another crystal's structure, and relaxing or resizing it with learned potentials"}, "values": {"r²SCAN_gap_without_the_coupling_eV": 4.45, "r²SCAN_gap_with_the_coupling_eV": 4.4, "valence_top_at": "zone-boundary point k = (0.5, 0.5, 0)", "conduction_bottom_at": "zone-boundary point k = (0.5, 0.5, 0)", "valence_spin_splitting_meV": 0, "valence_spin_splitting_coefficient_α_eV_Å": 0, "conduction_spin_splitting_meV": 0, "conduction_spin_splitting_coefficient_α_eV_Å": 0}, "ground_state": {"method": "r²SCAN+rVV10", "program": "dft", "energy_above_hull_meV_per_atom": 0, "magnetic_order": "none"}, "notes_on_the_results": {"notes": ["Without the coupling, neither edge is a threefold level that lies clear of the other bands, so no split-off energy is given.", "The remaining notes are on the crystal's structure and ground state.", "Learned potentials relaxed some other structures of this formula and put them higher, and DFT didn't calculate them, so one may still be lower."]}, "run_times": {"this_property": ["r²SCAN single point (16 atoms, 48 k-points): 10 s on 4 vCPUs (AMD EPYC).", "r²SCAN single point (16 atoms, 180 k-points): 7 s on 16 vCPUs (AMD EPYC).", "r²SCAN single point with band energies (16 atoms, 48 k-points, bands at 103 k-points): 7 s on 16 vCPUs (AMD EPYC).", "r²SCAN single point with band energies, 2 runs (16 atoms, 48 k-points): 13 s (bands at 22 k-points) and 16 s (bands at 38 k-points) on 4 vCPUs (AMD EPYC).", "r²SCAN+SOC single point with band energies (16 atoms, 48 k-points, with a search for the band edges over many further k-points): 19 s on 16 vCPUs (AMD EPYC).", "Together these used 11 vCPU-minutes."]}}